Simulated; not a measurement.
{"formula": "WO3", "space_group": "Im-3", "property": "band gap under pressure", "method": {"name": "r²SCAN, from cells of slightly less and more volume with the shape and atoms relaxed, at 0 K", "program": "dft", "known_error": "In our tests of r²SCAN on nine mostly stiff crystals without moments, the gap's dE/d ln V was on average 1.0 eV from the measured one and its dE/dP 7 meV per GPa, though a soft crystal's error per GPa can be many times that."}, "notes": ["The slopes leave out spin–orbit coupling, which can change them.", "The remaining notes are on the crystal's structure and ground state.", "The gap in r²SCAN is typically 20 to 30% too narrow, by our tests.", "With spin–orbit coupling a gap in r²SCAN is usually too narrow, so it needn't be nearer the real one than the gap without."], "caution": "The crystal's structure or ground state is in some doubt; see the notes after the results.", "structure": {"cell": {"a": 7.476}, "sites": [["W", "8c", 0.25, 0.25, 0.25], ["O", "24g", 0, 0.2159, 0.2802]], "relaxed_in": "r²SCAN", "starting_structure": "a calculated one from the Materials Project"}, "values": {"gap_slope_with_pressure_meV_per_GPa": 144, "gap_slope_with_log_volume_eV": -6.53, "least_direct_gap_slope_with_log_volume_eV": -6.43, "hydrostatic_bulk_modulus_GPa": 45.3}, "measured": ["Measured on WO3 (P21/c): bulk modulus 27 GPa."], "ground_state": {"method": "r²SCAN", "program": "dft", "energy_above_hull_meV_per_atom": 41, "band_gap_eV": 1.28, "band_gap_with_spin_orbit_eV": 1.09, "magnetic_order": "none"}, "notes_on_the_results": {"notes": ["With 2% less and more volume (steps of 0.02 in ln V), and the shape and atoms relaxed, the pressure changes by +0.95 and −0.86 GPa, which is a bulk modulus of 45.3 GPa.", "The r²SCAN gap changes by +131 meV when squeezed and by −130 meV when stretched, so dE/d ln V is −6.53 eV and dE/dP is 144.2 meV per GPa.", "The least direct gap changes by +129 meV when squeezed and by −129 meV when stretched, so its dE/d ln V is −6.43 eV and its dE/dP is 142.0 meV per GPa.", "The remaining notes are on the crystal's structure and ground state.", "The crystal lies 41 meV per atom above another structure of this formula, a measured one (COD 2106293) in space group P-1."]}, "run_times": {"this_property": ["r²SCAN relaxation in a fixed cell, 3 runs (16 atoms, 6×6×6 k-mesh): from 6 s (1 step) to 11 s (4 steps) on 16 vCPUs (AMD EPYC), summing to 27 s.", "r²SCAN single point with band energies, 3 runs (16 atoms, 4×4×4 k-mesh, bands at 26 k-points): 9 to 10 s each on 4 vCPUs (AMD EPYC), summing to 28 s.", "Together these used 9.1 vCPU-minutes."]}}